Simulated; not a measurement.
{"formula": "LiWSb2O8", "space_group": "Cmmm", "property": "effective masses", "method": {"name": "r²SCAN+U without spin–orbit coupling or phonons, as the bare bands' conductivity masses, averaged over each edge's carriers at 300 K", "program": "The DFT code and BoltzTraP2 26.3.1"}, "notes": ["A carrier's mass is the harmonic mean over directions.", "The distance to the next band is the least at one k-point, among the states within 0.1 eV of the edge.", "Spin–orbit coupling on its heavy atoms can change the masses markedly.", "The moments are held in their order, which a real crystal may have lost at 300 K. Another order, even of nearly the same energy, can halve or double a heavy mass.", "These masses can depend strongly on the U, and with the same U two codes differed by a quarter in one of our tests. Real carriers in such a crystal may hop as small polarons, which are left out.", "The remaining notes are on the crystal's structure and ground state.", "The gap in r²SCAN+U may be too narrow, but a U on Mo or W can also open a gap in a crystal that is really a metal.", "The magnetic orders were compared without spin–orbit coupling, which is strong on W, and can change which is lowest.", "r²SCAN+U can choose the wrong magnetic order, or give one to a crystal that really has none.", "A U can give moments to a compound with one d electron that really has none, as it does the metal SrVO₃, and VO₂, whose ions really pair."], "caution": "Some of these results are doubtful; see the notes after them.", "structure": {"cell": {"a": 6.594, "b": 6.697, "c": 6.141}, "sites": [["Li", "2a", 0, 0, 0], ["W", "2d", 0, 0, 0.5], ["Sb", "4l", 0, 0.5, 0.2427], ["O", "4i", 0, 0.3074, 0], ["O", "4j", 0, 0.3045, 0.5], ["O", "8o", 0.2044, 0, 0.2738]], "relaxed_in": "r²SCAN+U (U = 3 eV on W)", "starting_structure": "a calculated one from the Alexandria database"}, "values": {"electron_mass_mₑ": 0.42, "electron_masses_by_direction_mₑ": {"along a": 0.33, "along c": 0.44, "along b": 0.55}, "electron_density_of_states_mass_mₑ": 0.42, "effective_density_of_conduction_states_at_300_K_per_cm3": 6.8e+18, "distance_to_the_next_conduction_band_of_its_spin_eV": 0.88, "hole_mass_mₑ": 3.5, "hole_masses_by_direction_mₑ": {"along b": 1.9, "along a": 4.2, "along c": 12}, "hole_density_of_states_mass_mₑ": 5.7, "effective_density_of_valence_states_at_300_K_per_cm3": 3.4e+20, "distance_to_the_next_valence_band_of_its_spin_eV": 2.06}, "ground_state": {"method": "r²SCAN+U", "program": "dft", "energy_above_hull_meV_per_atom": 91, "magnetic_order": "antiferromagnetic"}, "notes_on_the_results": {"notes": ["The real crystal may be a metal, without these band edges.", "The magnetic cell is twice as large as the crystal's primitive cell. That folds the bands, so the next band can be the same one, brought from another wavevector."], "on_the_method": {"known_error": "We have no test on magnets or on bands as narrow as its holes', whose masses depend strongly on the functional and the U, and whose real carriers often hop as small polarons."}}, "run_times": {"this_property": ["r²SCAN+U single point with band energies, 7 runs (24 atoms, 128 k-points, spin-polarised): from 17 s (bands at 79 k-points) to 1.8 min (bands at 320 k-points) on 16 vCPUs, summing to 5.4 min.", "BoltzTraP2, band interpolation and Boltzmann transport (24 atoms, 4 bands, 510 irreducible k-points): 17 s on 4 vCPUs (AMD EPYC).", "Together these used 87 vCPU-minutes."]}}